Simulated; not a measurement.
{"formula": "CaYRu2Si2", "space_group": "P4mm", "property": "Bader charges", "method": {"name": "r²SCAN, with Bader's analysis of the density", "program": "our DFT code", "known_error": "In our tests on over 100 crystals, our DFT code's and VASP's mean charges of an element differed by 0.01 e in the median, and by about 0.3 e at most, in perchlorates, where our DFT code's match a calculation with all the electrons."}, "notes": ["A Bader charge is not an oxidation state: in a salt it's usually smaller, and in an alloy it also counts how the atoms share the space.", "Our own script averages the atoms' charges, and gives any maximum of the density on a bond between two like atoms of a non-metal or metalloid to those atoms.", "Electrons between the atoms, as in an electride, count as an atom's unless the density has a maximum there."], "values": {"mean_charges_e": {"Ca": 1.34, "Y": 1.62, "Ru": -1.1, "Si": -0.38}, "mean_basin_volumes_Å3": {"Ca": 14.3, "Y": 17.9, "Ru": 19.9, "Si": 22.6}}, "structure": {"cell": {"a": 4.239, "c": 6.517}, "sites": [["Ca", "1a", 0, 0, 0], ["Y", "1b", 0.5, 0.5, 0.3614], ["Ru", "2c", 0.5, 0, 0.6721], ["Si", "1a", 0, 0, 0.4945], ["Si", "1b", 0.5, 0.5, 0.8519]], "relaxed_in": "r²SCAN", "starting_structure": "a calculated one from the Open Quantum Materials Database"}, "ground_state": {"method": "r²SCAN", "program": "our DFT code", "energy_above_hull_meV_per_atom": 23, "magnetic_order": "none"}, "run_times": {"this_property": ["Our DFT code, r²SCAN single point with Bader charges (6 atoms, 720 k-points): 24 s on 4 vCPUs (AMD EPYC)."]}}